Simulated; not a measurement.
{"material": "amorphous Hf₀.₆La₀.₄O₁.₈ on monolayer WSe₂", "family": "amorphous insulators on monolayer channels", "design": {"channel": "WSe2", "host": "Hf", "guest": "La", "share": 0.4, "nitrogen": 0}, "what": "one periodic stack of amorphous Hf₀.₆La₀.₄O₁.₈ and monolayer WSe₂, with two interfaces", "formula": "Hf24La16W12H8O76Se24", "method": "A stack is periodic, with one perfect trigonal prismatic sheet of 12 formula units between the two faces of a film of the insulator. The film was melted and quenched alone by the learned potential PET-MAD, with every mass set to 25 u, and four hydrogens on each face, which extra anions balance (two H₂O in an oxide). Restraints kept it within 21 Å, the anions apart, and each hydrogen on an anion near its face. That potential, with D3's dispersion, laid the sheet on the film and set the stack's height. Then r²SCAN+rVV10 relaxed its atoms for up to about eight steps at Γ, and r²SCAN at one other k-point lined up the sheet and the film's middle by the potentials at their atoms. The insulator's edges are medians over 6 cells of the glass alone, which PET-MAD quenched and r²SCAN relaxed. They are from PBE0 with 1/ε∞ of exact exchange, in one snapshot of PET-MAD's zero-point and 300 K vibrations. The sheet is cut from the 2H crystal, as r²SCAN+rVV10 relaxes that. Its edges are the free sheet's in HSE06, each moved as spin–orbit coupling moves r²SCAN's. The code is our DFT code, but for the crystal, the spin–orbit shifts and the glass's ε∞, which are VASP's.", "check_against_measurements": {"summary": "This method failed its check, against 20 barriers for holes by photoemission on MoS₂ and WS₂ of one or more layers. A change of insulator was 1.31 eV off (root mean square), where 0.5 was allowed and predicting no change gives 1.28. The values were 1.0 eV off, and the worst, one each of TiO₂ and ZnO, 2.5 eV. Three changes of channel on silica were 0.95 eV off, against 0.57. Six conduction edges by internal photoemission were from 0.4 eV too low to 1.4 eV too high. These figures are from before hydrogen was tethered to the anions in the melt. The channel's gap, which the barrier for electrons subtracts, is unchecked, as are the density, the permittivity and the bonds.", "properties": {}}, "caveats": ["The barriers rest on the dipoles of the film's faces, which the potential and the assumed amount of hydrogen set, and the standard errors leave that out. The potential feels no long-range field, and nothing keeps a film unpolarised. So a stack's barriers are for the film's middle, between faces whose own can differ by 2 eV. An insulator that is grown on a sheet may meet it quite differently, and its screening of the sheet's gap isn't included.", "A stack has a gap if r²SCAN gives it over 0.3 eV at its one k-point. The others are averaged in, and the mean is unsound if they are the majority.", "By our own rule, a cell is partly crystallised if its cations' strongest Bragg peak is over half a perfect crystal's. Glassy ones have 0.15 to 0.4 of it, and some lie between.", "The hybrid's gaps of these glasses can miss those of real films by about 2 eV either way. Silica's is 9.9 eV against a measured 8.9 (Afanas'ev and Stesmans, 2000).", "The quick quench leaves defects in some films, such as molecules of water, or silicon with under four anions."], "this_stack": {"electron_barrier_ev": 2.444, "hole_barrier_ev": 1.627, "r2scan_gap_at_one_k_point_ev": 2.082}, "mean_of_all_stacks": {"electron_barrier_ev": 2.407, "hole_barrier_ev": 1.665, "percent_with_a_gap": 100.0}, "partly_crystallised": false, "strongest_bragg_peak_of_the_cations": 0.383, "closest_pair_across_without_hydrogen": {"atoms": "Se–O", "angstrom": 2.68}, "hydrogens_on_no_anion": 0, "quench_ps": 14.7, "structure_from_learned_potential": {"lattice_angstrom": [[11.424, 0.0, 0.0], [-5.712, 9.894, 0.0], [0.0, 0.0, 23.529]], "sites_fractional": [["W", 0.166, 0.6502, 0.0649], ["Se", 0.8353, 0.3196, 0.9954], ["Se", 0.8348, 0.3183, 0.1372], ["W", 0.3345, 0.985, 0.0654], ["Se", 0.9991, 0.6526, 0.9957], ["Se", 0.0021, 0.6516, 0.1374], ["W", 0.1685, 0.1531, 0.0662], ["Se", 0.8362, 0.8239, 0.9997], ["Se", 0.8339, 0.8191, 0.1372], ["W", 0.3346, 0.4845, 0.0642], ["Se", 0.0007, 0.1511, 0.9954], ["Se", 0.0037, 0.1542, 0.1383], ["W", 0.5014, 0.8171, 0.0651], ["Se", 0.1658, 0.4836, 0.9941], ["Se", 0.1684, 0.4845, 0.135], ["W", 0.5013, 0.3202, 0.0653], ["Se", 0.1675, 0.9854, 0.9957], ["Se", 0.1709, 0.9874, 0.1374], ["W", 0.6668, 0.6509, 0.0665], ["Se", 0.3343, 0.3176, 0.994], ["Se", 0.3354, 0.3204, 0.1361], ["W", 0.8355, 0.9894, 0.0684], ["Se", 0.5033, 0.6521, 0.994], ["Se", 0.499, 0.6495, 0.1353], ["W", 0.6694, 0.1533, 0.0659], ["Se", 0.3344, 0.8178, 0.9945], ["Se", 0.3328, 0.8142, 0.1343], ["W", 0.8343, 0.4849, 0.0668], ["Se", 0.5021, 0.1523, 0.995], ["Se", 0.5016, 0.1538, 0.1348], ["W", 0.0029, 0.82, 0.0675], ["Se", 0.6697, 0.4867, 0.9953], ["Se", 0.6669, 0.4845, 0.1378], ["W", 0.0004, 0.3175, 0.066], ["Se", 0.67, 0.9863, 0.9961], ["Se", 0.6644, 0.9846, 0.1371], ["Hf", 0.0519, 0.0401, 0.5786], ["O", 0.4023, 0.8046, 0.6735], ["O", 0.9642, 0.8875, 0.4277], ["Hf", 0.7118, 0.8217, 0.6172], ["Hf", 0.7813, 0.8748, 0.4445], ["La", 0.2342, 0.0722, 0.7063], ["Hf", 0.2642, 0.9236, 0.5445], ["O", 0.8619, 0.484, 0.3062], ["La", 0.3567, 0.7964, 0.416], ["La", 0.062, 0.9104, 0.8478], ["O", 0.9825, 0.677, 0.8444], ["Hf", 0.8944, 0.7892, 0.7244], ["O", 0.4642, 0.046, 0.5876], ["O", 0.8858, 0.1387, 0.756], ["O", 0.6719, 0.9895, 0.6275], ["O", 0.3046, 0.0928, 0.3843], ["La", 0.7364, 0.2287, 0.7941], ["O", 0.5337, 0.0335, 0.4401], ["La", 0.6269, 0.3987, 0.3116], ["O", 0.812, 0.7275, 0.8936], ["O", 0.1841, 0.3266, 0.2982], ["O", 0.6889, 0.2183, 0.6899], ["O", 0.0831, 0.8759, 0.7553], ["O", 0.2971, 0.4416, 0.7951], ["Hf", 0.7363, 0.9361, 0.7772], ["O", 0.8401, 0.9403, 0.5568], ["O", 0.7707, 0.6819, 0.6259], ["Hf", 0.393, 0.7828, 0.2766], ["O", 0.2421, 0.5457, 0.6082], ["La", 0.6361, 0.0184, 0.5287], ["O", 0.2517, 0.4137, 0.4072], ["O", 0.5515, 0.7539, 0.7957], ["La", 0.0159, 0.2646, 0.4662], ["O", 0.9753, 0.321, 0.3732], ["O", 0.3814, 0.005, 0.7212], ["O", 0.8059, 0.4176, 0.8581], ["Hf", 0.3643, 0.7333, 0.5965], ["O", 0.0868, 0.1981, 0.6223], ["O", 0.1866, 0.6121, 0.2631], ["O", 0.9204, 0.4372, 0.754], ["O", 0.5848, 0.7503, 0.4268], ["O", 0.1052, 0.1285, 0.5006], ["O", 0.7617, 0.8614, 0.7004], ["O", 0.9525, 0.6567, 0.6851], ["O", 0.1267, 0.951, 0.2884], ["Hf", 0.1577, 0.0294, 0.4443], ["Hf", 0.1798, 0.4747, 0.3421], ["La", 0.3815, 0.8419, 0.7851], ["O", 0.5753, 0.3017, 0.7754], ["O", 0.4279, 0.272, 0.6532], ["La", 0.7052, 0.0996, 0.3598], ["La", 0.6582, 0.4284, 0.6874], ["Hf", 0.3343, 0.0464, 0.3019], ["O", 0.2454, 0.0699, 0.5932], ["O", 0.8035, 0.7944, 0.2779], ["O", 0.297, 0.9497, 0.8508], ["O", 0.1134, 0.5946, 0.378], ["Hf", 0.8222, 0.3912, 0.5512], ["La", 0.0381, 0.7134, 0.3106], ["O", 0.7602, 0.6981, 0.4824], ["O", 0.6555, 0.351, 0.5955], ["Hf", 0.2866, 0.2798, 0.3554], ["O", 0.5977, 0.5702, 0.339], ["Hf", 0.5035, 0.1927, 0.4274], ["O", 0.8247, 0.2157, 0.5509], ["O", 0.1833, 0.6392, 0.7825], ["O", 0.9309, 0.4197, 0.4746], ["O", 0.536, 0.7323, 0.5758], ["O", 0.1774, 0.7679, 0.6022], ["O", 0.786, 0.919, 0.3604], ["O", 0.0492, 0.8693, 0.5389], ["O", 0.8313, 0.1211, 0.2736], ["O", 0.8025, 0.0602, 0.4539], ["O", 0.2794, 0.8472, 0.3297], ["La", 0.894, 0.2157, 0.6559], ["O", 0.933, 0.4312, 0.6204], ["Hf", 0.903, 0.4486, 0.3914], ["O", 0.4147, 0.3888, 0.5492], ["O", 0.3675, 0.6432, 0.34], ["O", 0.8713, 0.8787, 0.7982], ["Hf", 0.538, 0.0318, 0.6722], ["La", 0.5362, 0.5181, 0.4691], ["O", 0.5007, 0.5183, 0.7043], ["Hf", 0.1054, 0.2882, 0.7833], ["Hf", 0.9665, 0.7264, 0.608], ["O", 0.532, 0.8881, 0.3387], ["O", 0.6018, 0.9929, 0.7484], ["La", 0.3138, 0.4014, 0.642], ["Hf", 0.6154, 0.7472, 0.3276], ["O", 0.7037, 0.0236, 0.8511], ["La", 0.1044, 0.5716, 0.6879], ["O", 0.7053, 0.3159, 0.3952], ["O", 0.5274, 0.1491, 0.3344], ["O", 0.1723, 0.8483, 0.4586], ["O", 0.5673, 0.4988, 0.8464], ["Hf", 0.9477, 0.7214, 0.4713], ["La", 0.9774, 0.0339, 0.2975], ["Hf", 0.4568, 0.2416, 0.5685], ["O", 0.5919, 0.3152, 0.4949], ["O", 0.153, 0.1429, 0.7866], ["O", 0.4169, 0.968, 0.2419], ["Hf", 0.0116, 0.5165, 0.8254], ["O", 0.1139, 0.366, 0.7058], ["O", 0.9044, 0.5993, 0.5401], ["O", 0.1065, 0.1339, 0.3851], ["O", 0.7557, 0.6112, 0.7615], ["O", 0.0272, 0.3532, 0.8439], ["O", 0.3719, 0.8267, 0.5204], ["O", 0.0037, 0.9082, 0.6491], ["O", 0.3724, 0.2384, 0.2872], ["Hf", 0.4892, 0.5578, 0.7853], ["O", 0.5383, 0.7529, 0.2511], ["Hf", 0.7666, 0.5661, 0.843], ["O", 0.906, 0.6299, 0.3984], ["O", 0.4671, 0.3484, 0.3999], ["O", 0.3448, 0.1043, 0.4929], ["H", 0.4798, 0.023, 0.2126], ["H", 0.8661, 0.2046, 0.2527], ["H", 0.1623, 0.5665, 0.2266], ["H", 0.7814, 0.7652, 0.239], ["H", 0.725, 0.02, 0.8903], ["H", 0.3618, 0.0297, 0.8707], ["H", 0.5412, 0.3352, 0.8052], ["H", 0.7389, 0.7463, 0.8942]]}, "structure_after_r2scan": {"lattice_angstrom": [[11.424, 0.0, 0.0], [-5.712, 9.894, 0.0], [0.0, 0.0, 23.529]], "sites_fractional": [["W", 0.2156, 0.6364, 0.0639], ["Se", 0.8838, 0.3053, 0.9924], ["Se", 0.8826, 0.3045, 0.1351], ["W", 0.3835, 0.9714, 0.0639], ["Se", 0.0498, 0.6391, 0.9935], ["Se", 0.0492, 0.6363, 0.1357], ["W", 0.2172, 0.1388, 0.0649], ["Se", 0.8882, 0.8078, 0.9957], ["Se", 0.8839, 0.8051, 0.1365], ["W", 0.3834, 0.4715, 0.0638], ["Se", 0.0494, 0.1374, 0.9938], ["Se", 0.0508, 0.1395, 0.1362], ["W", 0.5503, 0.8031, 0.0641], ["Se", 0.216, 0.4708, 0.9926], ["Se", 0.2169, 0.4708, 0.1352], ["W", 0.5497, 0.3067, 0.0631], ["Se", 0.2159, 0.9715, 0.9939], ["Se", 0.2199, 0.9736, 0.1362], ["W", 0.7174, 0.6392, 0.0642], ["Se", 0.3819, 0.3046, 0.9924], ["Se", 0.3843, 0.3061, 0.1353], ["W", 0.8837, 0.9723, 0.0657], ["Se", 0.5506, 0.6374, 0.9928], ["Se", 0.5503, 0.6371, 0.1352], ["W", 0.7178, 0.1383, 0.0635], ["Se", 0.3832, 0.8037, 0.9931], ["Se", 0.3828, 0.8022, 0.1341], ["W", 0.8826, 0.471, 0.064], ["Se", 0.5502, 0.1385, 0.9925], ["Se", 0.5521, 0.1411, 0.1331], ["W", 0.0525, 0.8061, 0.0661], ["Se", 0.7176, 0.4741, 0.9926], ["Se", 0.7159, 0.4714, 0.135], ["W", 0.0496, 0.3052, 0.0642], ["Se", 0.7181, 0.9702, 0.9935], ["Se", 0.7146, 0.971, 0.1358], ["Hf", 0.0341, 0.0449, 0.5764], ["O", 0.3614, 0.7928, 0.6799], ["O", 0.9512, 0.8925, 0.4281], ["Hf", 0.6896, 0.8141, 0.6152], ["Hf", 0.7667, 0.8824, 0.4525], ["La", 0.2253, 0.0903, 0.7061], ["Hf", 0.2444, 0.9236, 0.5471], ["O", 0.8567, 0.4783, 0.3091], ["La", 0.3474, 0.7989, 0.4192], ["La", 0.0507, 0.9305, 0.8438], ["O", 0.9574, 0.6902, 0.847], ["Hf", 0.876, 0.7983, 0.7216], ["O", 0.436, 0.0497, 0.5923], ["O", 0.8706, 0.1498, 0.7548], ["O", 0.5987, 0.9406, 0.6185], ["O", 0.3016, 0.0872, 0.385], ["La", 0.7181, 0.2362, 0.7916], ["O", 0.5178, 0.0232, 0.4338], ["La", 0.6274, 0.4089, 0.3221], ["O", 0.7622, 0.7367, 0.8948], ["O", 0.1945, 0.344, 0.3011], ["O", 0.6666, 0.2166, 0.6825], ["O", 0.0669, 0.8933, 0.7532], ["O", 0.2732, 0.4581, 0.8012], ["Hf", 0.719, 0.9433, 0.775], ["O", 0.8091, 0.9289, 0.5503], ["O", 0.7554, 0.6845, 0.6338], ["Hf", 0.3847, 0.7816, 0.2769], ["O", 0.2271, 0.5647, 0.6042], ["La", 0.6167, 0.0431, 0.5252], ["O", 0.2664, 0.4249, 0.4111], ["O", 0.5358, 0.7613, 0.7954], ["La", 0.996, 0.2684, 0.4831], ["O", 0.9797, 0.3282, 0.3815], ["O", 0.3615, 0.0101, 0.7207], ["O", 0.7794, 0.4298, 0.8523], ["Hf", 0.3755, 0.7482, 0.6003], ["O", 0.0602, 0.219, 0.6025], ["O", 0.1808, 0.6074, 0.2666], ["O", 0.9007, 0.4397, 0.7492], ["O", 0.5638, 0.7779, 0.444], ["O", 0.0858, 0.1237, 0.4966], ["O", 0.7431, 0.8752, 0.6966], ["O", 0.9469, 0.6753, 0.6872], ["O", 0.1241, 0.9494, 0.2871], ["Hf", 0.149, 0.0291, 0.4438], ["Hf", 0.1797, 0.4774, 0.3492], ["La", 0.3628, 0.8459, 0.7863], ["O", 0.5449, 0.2931, 0.7715], ["O", 0.4079, 0.2787, 0.6499], ["La", 0.7045, 0.1024, 0.3603], ["La", 0.6393, 0.437, 0.6869], ["Hf", 0.3325, 0.0485, 0.3032], ["O", 0.222, 0.0761, 0.5925], ["O", 0.7836, 0.7728, 0.2811], ["O", 0.2809, 0.9562, 0.8516], ["O", 0.1098, 0.5996, 0.3811], ["Hf", 0.7987, 0.3965, 0.5517], ["La", 0.0361, 0.7095, 0.3123], ["O", 0.739, 0.6959, 0.4771], ["O", 0.6368, 0.3865, 0.5917], ["Hf", 0.2885, 0.2851, 0.3567], ["O", 0.576, 0.5757, 0.3565], ["Hf", 0.4972, 0.1879, 0.4289], ["O", 0.8178, 0.226, 0.5565], ["O", 0.1588, 0.6513, 0.7824], ["O", 0.9213, 0.432, 0.4797], ["O", 0.5035, 0.6773, 0.5891], ["O", 0.1526, 0.7757, 0.605], ["O", 0.7676, 0.9118, 0.3654], ["O", 0.029, 0.8714, 0.5385], ["O", 0.8409, 0.1208, 0.2754], ["O", 0.7938, 0.0756, 0.455], ["O", 0.276, 0.8486, 0.3298], ["La", 0.8908, 0.2425, 0.6571], ["O", 0.9107, 0.4477, 0.6216], ["Hf", 0.9021, 0.4509, 0.3956], ["O", 0.3969, 0.3804, 0.54], ["O", 0.367, 0.6525, 0.3453], ["O", 0.8518, 0.8853, 0.7962], ["Hf", 0.5131, 0.0311, 0.6719], ["La", 0.501, 0.538, 0.4612], ["O", 0.471, 0.5153, 0.7054], ["Hf", 0.0877, 0.3022, 0.7831], ["Hf", 0.9499, 0.7301, 0.6076], ["O", 0.534, 0.8933, 0.3324], ["O", 0.5832, 0.9976, 0.7466], ["La", 0.3105, 0.4227, 0.6296], ["Hf", 0.6024, 0.7475, 0.327], ["O", 0.6891, 0.034, 0.8495], ["La", 0.1008, 0.5937, 0.6848], ["O", 0.7006, 0.3206, 0.4006], ["O", 0.5289, 0.156, 0.3343], ["O", 0.1581, 0.8479, 0.4605], ["O", 0.5418, 0.4954, 0.8427], ["Hf", 0.9285, 0.7236, 0.4702], ["La", 0.9646, 0.0152, 0.306], ["Hf", 0.4427, 0.2426, 0.5681], ["O", 0.5972, 0.2475, 0.506], ["O", 0.1347, 0.1569, 0.789], ["O", 0.4085, 0.9658, 0.2403], ["Hf", 0.9838, 0.527, 0.8214], ["O", 0.1091, 0.372, 0.7029], ["O", 0.8788, 0.6038, 0.54], ["O", 0.1095, 0.1348, 0.3813], ["O", 0.7369, 0.6215, 0.7608], ["O", 0.0007, 0.3661, 0.8421], ["O", 0.3637, 0.8349, 0.5258], ["O", 0.9787, 0.9176, 0.6465], ["O", 0.3747, 0.2438, 0.2896], ["Hf", 0.4633, 0.5618, 0.7851], ["O", 0.5188, 0.7345, 0.2497], ["Hf", 0.7444, 0.5846, 0.8429], ["O", 0.8989, 0.631, 0.3978], ["O", 0.4637, 0.3437, 0.4064], ["O", 0.3332, 0.1053, 0.4935], ["H", 0.4904, 0.0273, 0.2203], ["H", 0.8814, 0.2057, 0.2552], ["H", 0.1581, 0.552, 0.2328], ["H", 0.7661, 0.7534, 0.2411], ["H", 0.7394, 0.0487, 0.8842], ["H", 0.3473, 0.0404, 0.8686], ["H", 0.5239, 0.3382, 0.8015], ["H", 0.69, 0.7555, 0.8877]]}, "definitions": "The barrier for holes is the channel's valence edge less the insulator's, and that for electrons is the insulator's conduction edge less the channel's. By our own rule, the glass's valence edge passes over one filled level for every 20 anions, which in oxides usually puts it 0.2 to 0.7 eV under the highest, and with nitrogen can put it further. Its conduction edge passes over up to as many empty levels that are spread over fewer than ten atoms.", "run_times": ["r²SCAN and HSE06 on the channel in our DFT code, 2 runs (3 to 12 atoms): 24 to 45 s each on 16 vCPUs (AMD EPYC, Intel Xeon).", "melt, quench and vibrations of the glass with PET-MAD, 6 runs (98 atoms): 1,473 to 1,861 s each on 4 vCPUs (AMD EPYC).", "r²SCAN relaxation of the glass in our DFT code, 6 runs (98 atoms): 194 to 507 s each on 16 vCPUs (AMD EPYC, Intel Xeon).", "levels of the glass in our DFT code, once with HSE06 and twice with dielectric-dependent PBE0, 6 runs (98 atoms): 481 to 1,260 s each on 16 vCPUs (AMD EPYC, Intel Xeon).", "melt and quench of the film with PET-MAD, 16 runs (124 atoms): 1,356 to 2,573 s each on 4 vCPUs (AMD EPYC).", "relaxation of the sheet on the film with PET-MAD and D3, 16 runs (160 atoms): 383 to 1,130 s each on 4 vCPUs (AMD EPYC).", "r²SCAN+rVV10 relaxation of the stack in our DFT code, 16 runs (160 atoms): 116 to 248 s each on 16 vCPUs (AMD EPYC, Intel Xeon)."]}